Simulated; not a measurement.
{"series": "On β-PbF₂(111), one Pb atom takes 1 of an anionic ligand in exchange for the surface's halide", "what_changes": "the ligand", "about": "These values are gathered from the members' own records, and the series may have further members that aren't given here. A pair of members is compared in the methods that have both. The methods disagree on it if two put it in opposite orders, each by more than any stated margin, and it's otherwise too close to tell if one is within that margin. Signs are counted likewise. A percentage is null where the mean size is within the margin. Agreement between methods doesn't show that they're right.", "quantities": [{"quantity": "the energy to take up the last ligand from its acid, in eV", "methods_and_checks": ["A model of a step in thermal atomic layer etching. Materials and reagents are varied systematically, so this pair needn't be a known or workable etch. Each value is the energy of its equation's right side less the left, so a large positive one is a very unfavourable step. What isn't in square brackets is a gas. Each gas is the one written molecule, though some would condense or form dimers, as those of Al and Ga do strongly. Plane-wave PAW DFT, with no zero-point terms. Learned potentials proposed the structures, r²SCAN+rVV10 converged them, and any other method is a single point on those. RPBE has no dispersion term, so can put a state that dispersion binds, as it does a large adsorbed molecule, far too high. This sort missed our check against the temperatures at which chlorosilanes and TiCl₄ begin to etch fluoride powders, which tests only an order. Over 17 cases, the energy of an atom's whole removal from one flat face in r²SCAN+rVV10 put 28 of 38 like pairs (74%) in the measured order, where the mark was 75% and chance gives 50%. Those cases rest on seven slabs, and no other ligand or sort of surface was tested. With two or more ligands on the atom, one search alone can miss a far lower form. "], "members": [{"member": "Br", "note": "[surface] + HBr → [Pb with 1 Br] + HF. With 1 Br, 1 of the surface's own F has gone to a new site, and that state's energy includes this, on which the methods can differ much. With a first anionic ligand this site rebuilds locally, which in three cases gained only 0.1 to 0.2 eV in r²SCAN+rVV10. The other methods probably differ mostly over that, and not over the exchange. The vacancy rebuilds likewise. The whole face can rebuild to a lower form. Its own record lists a doubt.", "r²SCAN+rVV10": -0.65, "HSE06-D3(BJ)": -0.52, "rev-vdW-DF2": -0.09, "RPBE": 0.6, "ωB97M-V": -0.62}, {"member": "CH₃", "note": "[surface] + CH₄ → [Pb with 1 CH₃] + HF. With 1 CH₃, 4 of the surface's own F have gone to new sites, and that state's energy includes this, on which the methods can differ much. With a first anionic ligand this site rebuilds locally, which in three cases gained only 0.1 to 0.2 eV in r²SCAN+rVV10. The other methods probably differ mostly over that, and not over the exchange. The vacancy rebuilds likewise. The whole face can rebuild to a lower form. Its own record lists a doubt.", "r²SCAN+rVV10": 2.3, "HSE06-D3(BJ)": 2.62, "rev-vdW-DF2": 3.08, "RPBE": 4.05, "ωB97M-V": 2.29}, {"member": "Cl", "note": "[surface] + HCl → [Pb with 1 Cl] + HF. With 1 Cl, 1 of the surface's own F has gone to a new site, and that state's energy includes this, on which the methods can differ much. With a first anionic ligand this site rebuilds locally, which in three cases gained only 0.1 to 0.2 eV in r²SCAN+rVV10. The other methods probably differ mostly over that, and not over the exchange. The vacancy rebuilds likewise. The whole face can rebuild to a lower form. Its own record lists a doubt.", "r²SCAN+rVV10": -0.44, "HSE06-D3(BJ)": -0.26, "rev-vdW-DF2": 0.1, "RPBE": 0.78, "ωB97M-V": -0.42}, {"member": "C₂H₅", "note": "[surface] + C₂H₆ → [Pb with 1 C₂H₅] + HF. With 1 C₂H₅, 4 of the surface's own F have gone to new sites, and that state's energy includes this, on which the methods can differ much. With a first anionic ligand this site rebuilds locally, which in three cases gained only 0.1 to 0.2 eV in r²SCAN+rVV10. The other methods probably differ mostly over that, and not over the exchange. The vacancy rebuilds likewise. The whole face can rebuild to a lower form. Its own record lists a doubt.", "r²SCAN+rVV10": 2.24, "HSE06-D3(BJ)": 2.58, "rev-vdW-DF2": 3.06, "RPBE": 4.26, "ωB97M-V": 2.25}, {"member": "H", "note": "[surface] + H₂ → [Pb with 1 H] + HF. With 1 H, 1 H lies under the surface, and no way there was calculated. So that state's energy isn't that of binding on top. With 1 H, 1 of the surface's own F has gone to a new site, and that state's energy includes this, on which the methods can differ much. With a first anionic ligand this site rebuilds locally, which in three cases gained only 0.1 to 0.2 eV in r²SCAN+rVV10. The other methods probably differ mostly over that, and not over the exchange. The vacancy rebuilds likewise. The whole face can rebuild to a lower form. Its own record lists a doubt.", "r²SCAN+rVV10": 1.54, "HSE06-D3(BJ)": 1.59, "rev-vdW-DF2": 2.02, "RPBE": 2.36, "ωB97M-V": 1.53}, {"member": "HCOO", "note": "[surface] + HCOOH → [Pb with 1 HCOO] + HF. With 1 HCOO, 1 of the surface's own F has gone to a new site, and that state's energy includes this, on which the methods can differ much. With a first anionic ligand this site rebuilds locally, which in three cases gained only 0.1 to 0.2 eV in r²SCAN+rVV10. The other methods probably differ mostly over that, and not over the exchange. The vacancy rebuilds likewise. The whole face can rebuild to a lower form. Its own record lists a doubt.", "r²SCAN+rVV10": -0.08, "HSE06-D3(BJ)": 0.22, "rev-vdW-DF2": 0.5, "RPBE": 1.36, "ωB97M-V": -0.07}, {"member": "I", "note": "[surface] + HI → [Pb with 1 I] + HF. With 1 I, 1 of the surface's own F has gone to a new site, and that state's energy includes this, on which the methods can differ much. With a first anionic ligand this site rebuilds locally, which in three cases gained only 0.1 to 0.2 eV in r²SCAN+rVV10. The other methods probably differ mostly over that, and not over the exchange. The vacancy rebuilds likewise. The whole face can rebuild to a lower form. Its own record lists a doubt.", "r²SCAN+rVV10": -0.75, "HSE06-D3(BJ)": -0.69, "rev-vdW-DF2": -0.17, "RPBE": 0.53, "ωB97M-V": -0.72}, {"member": "Me₂amd", "note": "[surface] + H(Me₂amd) → [Pb with 1 Me₂amd] + HF. With 1 Me₂amd, 1 of the surface's own F has gone to a new site, and that state's energy includes this, on which the methods can differ much. Me₂amd is N,N'-dimethylacetamidinate. With a first anionic ligand this site rebuilds locally, which in three cases gained only 0.1 to 0.2 eV in r²SCAN+rVV10. The other methods probably differ mostly over that, and not over the exchange. The vacancy rebuilds likewise. The whole face can rebuild to a lower form. Its own record lists a doubt.", "r²SCAN+rVV10": 0.69, "HSE06-D3(BJ)": 0.88, "rev-vdW-DF2": 1.24, "RPBE": 2.46, "ωB97M-V": 0.74}, {"member": "NMe₂", "note": "[surface] + HNMe₂ → [Pb with 1 NMe₂] + HF. NMe₂ is dimethylamide. With a first anionic ligand this site rebuilds locally, which in three cases gained only 0.1 to 0.2 eV in r²SCAN+rVV10. The other methods probably differ mostly over that, and not over the exchange. The vacancy rebuilds likewise. The whole face can rebuild to a lower form. Its own record lists a doubt.", "r²SCAN+rVV10": 1.5, "HSE06-D3(BJ)": 1.51, "rev-vdW-DF2": 1.73, "RPBE": 2.34, "ωB97M-V": 1.57}, {"member": "OCH₃", "note": "[surface] + CH₃OH → [Pb with 1 OCH₃] + HF. With 1 OCH₃, 1 of the surface's own F has gone to a new site, and that state's energy includes this, on which the methods can differ much. With a first anionic ligand this site rebuilds locally, which in three cases gained only 0.1 to 0.2 eV in r²SCAN+rVV10. The other methods probably differ mostly over that, and not over the exchange. The vacancy rebuilds likewise. The whole face can rebuild to a lower form. Its own record lists a doubt.", "r²SCAN+rVV10": 0.52, "HSE06-D3(BJ)": 0.85, "rev-vdW-DF2": 1.09, "RPBE": 1.9, "ωB97M-V": 0.57}, {"member": "acac", "note": "[surface] + Hacac → [Pb with 1 acac] + HF. With 1 acac, 1 of the surface's own F has gone to a new site, and that state's energy includes this, on which the methods can differ much. acac is acetylacetonate. With a first anionic ligand this site rebuilds locally, which in three cases gained only 0.1 to 0.2 eV in r²SCAN+rVV10. The other methods probably differ mostly over that, and not over the exchange. The vacancy rebuilds likewise. The whole face can rebuild to a lower form. Its own record lists a doubt.", "r²SCAN+rVV10": -0.12, "HSE06-D3(BJ)": 0.09, "rev-vdW-DF2": 0.45, "RPBE": 1.62, "ωB97M-V": -0.18}, {"member": "hfac", "note": "[surface] + Hhfac → [Pb with 1 hfac] + HF. With 1 hfac, 3 of the surface's own F have gone to new sites, and that state's energy includes this, on which the methods can differ much. hfac is hexafluoroacetylacetonate. With a first anionic ligand this site rebuilds locally, which in three cases gained only 0.1 to 0.2 eV in r²SCAN+rVV10. The other methods probably differ mostly over that, and not over the exchange. The vacancy rebuilds likewise. The whole face can rebuild to a lower form. Its own record lists a doubt.", "r²SCAN+rVV10": -0.63, "HSE06-D3(BJ)": -0.32, "rev-vdW-DF2": 0.05, "RPBE": 1.38, "ωB97M-V": -0.66}], "agreement": {"margin": 0.03, "all methods but RPBE": {"on_each_member's_sign": {"agree": 8, "disagree": 4}, "on_each_pair's_order": {"agree": 62, "disagree": 2, "too_close_to_tell": 2}}, "all methods": {"on_each_member's_sign": {"agree": 6, "disagree": 6}, "on_each_pair's_order": {"agree": 57, "disagree": 7, "too_close_to_tell": 2}}, "HSE06-D3(BJ) against r²SCAN+rVV10": {"on_each_member's_sign": {"agree": 10, "disagree": 2}, "on_each_pair's_order": {"agree": 64, "disagree": 0, "too_close_to_tell": 2}, "mean_difference": 0.203, "mean_absolute_difference_as_percent_of_the_mean_size": 21.2, "mean_absolute_difference_in_changes_between_members_as_percent_of_their_mean_size": 10.6}, "rev-vdW-DF2 against r²SCAN+rVV10": {"on_each_member's_sign": {"agree": 8, "disagree": 4}, "on_each_pair's_order": {"agree": 64, "disagree": 0, "too_close_to_tell": 2}, "mean_difference": 0.578, "mean_absolute_difference_as_percent_of_the_mean_size": 60.6, "mean_absolute_difference_in_changes_between_members_as_percent_of_their_mean_size": 11.9}, "ωB97M-V against r²SCAN+rVV10": {"on_each_member's_sign": {"agree": 12, "disagree": 0}, "on_each_pair's_order": {"agree": 64, "disagree": 1, "too_close_to_tell": 1}, "mean_difference": 0.0133, "mean_absolute_difference_as_percent_of_the_mean_size": 3.3, "mean_absolute_difference_in_changes_between_members_as_percent_of_their_mean_size": 3.2}, "RPBE against r²SCAN+rVV10": {"on_each_member's_sign": {"agree": 6, "disagree": 6}, "on_each_pair's_order": {"agree": 58, "disagree": 5, "too_close_to_tell": 3}, "mean_difference": 1.46, "mean_absolute_difference_as_percent_of_the_mean_size": 152.9, "mean_absolute_difference_in_changes_between_members_as_percent_of_their_mean_size": 36.0}}}, {"quantity": "the energy for the atom to leave with its ligands, in eV", "methods_and_checks": ["A model of a step in thermal atomic layer etching. Materials and reagents are varied systematically, so this pair needn't be a known or workable etch. Each value is the energy of its equation's right side less the left, so a large positive one is a very unfavourable step. What isn't in square brackets is a gas. Each gas is the one written molecule, though some would condense or form dimers, as those of Al and Ga do strongly. Plane-wave PAW DFT, with no zero-point terms. Learned potentials proposed the structures, r²SCAN+rVV10 converged them, and any other method is a single point on those. RPBE has no dispersion term, so can put a state that dispersion binds, as it does a large adsorbed molecule, far too high. This sort missed our check against the temperatures at which chlorosilanes and TiCl₄ begin to etch fluoride powders, which tests only an order. Over 17 cases, the energy of an atom's whole removal from one flat face in r²SCAN+rVV10 put 28 of 38 like pairs (74%) in the measured order, where the mark was 75% and chance gives 50%. Those cases rest on seven slabs, and no other ligand or sort of surface was tested. With two or more ligands on the atom, one search alone can miss a far lower form. "], "members": [{"member": "Br", "note": "[Pb with 1 Br] → [vacancy] + PbFBr. With 1 Br, 1 of the surface's own F has gone to a new site, and that state's energy includes this, on which the methods can differ much. With a first anionic ligand this site rebuilds locally, which in three cases gained only 0.1 to 0.2 eV in r²SCAN+rVV10. The other methods probably differ mostly over that, and not over the exchange. The vacancy rebuilds likewise. The whole face can rebuild to a lower form. Its own record lists a doubt.", "r²SCAN+rVV10": 2.91, "HSE06-D3(BJ)": 3.04, "rev-vdW-DF2": 2.85, "RPBE": 1.79, "ωB97M-V": 2.94}, {"member": "CH₃", "note": "[Pb with 1 CH₃] → [vacancy] + PbF(CH₃). With 1 CH₃, 4 of the surface's own F have gone to new sites, and that state's energy includes this, on which the methods can differ much. With a first anionic ligand this site rebuilds locally, which in three cases gained only 0.1 to 0.2 eV in r²SCAN+rVV10. The other methods probably differ mostly over that, and not over the exchange. The vacancy rebuilds likewise. The whole face can rebuild to a lower form. Its own record lists a doubt.", "r²SCAN+rVV10": 2.15, "HSE06-D3(BJ)": 2.04, "rev-vdW-DF2": 1.81, "RPBE": 0.47, "ωB97M-V": 2.11}, {"member": "Cl", "note": "[Pb with 1 Cl] → [vacancy] + PbFCl. With 1 Cl, 1 of the surface's own F has gone to a new site, and that state's energy includes this, on which the methods can differ much. With a first anionic ligand this site rebuilds locally, which in three cases gained only 0.1 to 0.2 eV in r²SCAN+rVV10. The other methods probably differ mostly over that, and not over the exchange. The vacancy rebuilds likewise. The whole face can rebuild to a lower form. Its own record lists a doubt.", "r²SCAN+rVV10": 2.9, "HSE06-D3(BJ)": 2.98, "rev-vdW-DF2": 2.85, "RPBE": 1.8, "ωB97M-V": 2.92}, {"member": "C₂H₅", "note": "[Pb with 1 C₂H₅] → [vacancy] + PbF(C₂H₅). With 1 C₂H₅, 4 of the surface's own F have gone to new sites, and that state's energy includes this, on which the methods can differ much. With a first anionic ligand this site rebuilds locally, which in three cases gained only 0.1 to 0.2 eV in r²SCAN+rVV10. The other methods probably differ mostly over that, and not over the exchange. The vacancy rebuilds likewise. The whole face can rebuild to a lower form. Its own record lists a doubt.", "r²SCAN+rVV10": 2.24, "HSE06-D3(BJ)": 2.12, "rev-vdW-DF2": 1.86, "RPBE": 0.34, "ωB97M-V": 2.2}, {"member": "H", "note": "[Pb with 1 H] → [vacancy] + PbHF. With 1 H, 1 H lies under the surface, and no way there was calculated. So that state's energy isn't that of binding on top. With 1 H, 1 of the surface's own F has gone to a new site, and that state's energy includes this, on which the methods can differ much. With a first anionic ligand this site rebuilds locally, which in three cases gained only 0.1 to 0.2 eV in r²SCAN+rVV10. The other methods probably differ mostly over that, and not over the exchange. The vacancy rebuilds likewise. The whole face can rebuild to a lower form. Its own record lists a doubt.", "r²SCAN+rVV10": 2.56, "HSE06-D3(BJ)": 2.66, "rev-vdW-DF2": 2.55, "RPBE": 1.76, "ωB97M-V": 2.48}, {"member": "HCOO", "note": "[Pb with 1 HCOO] → [vacancy] + PbF(HCOO). With 1 HCOO, 1 of the surface's own F has gone to a new site, and that state's energy includes this, on which the methods can differ much. With a first anionic ligand this site rebuilds locally, which in three cases gained only 0.1 to 0.2 eV in r²SCAN+rVV10. The other methods probably differ mostly over that, and not over the exchange. The vacancy rebuilds likewise. The whole face can rebuild to a lower form. Its own record lists a doubt.", "r²SCAN+rVV10": 2.63, "HSE06-D3(BJ)": 2.72, "rev-vdW-DF2": 2.59, "RPBE": 1.47, "ωB97M-V": 2.7}, {"member": "I", "note": "[Pb with 1 I] → [vacancy] + PbFI. With 1 I, 1 of the surface's own F has gone to a new site, and that state's energy includes this, on which the methods can differ much. With a first anionic ligand this site rebuilds locally, which in three cases gained only 0.1 to 0.2 eV in r²SCAN+rVV10. The other methods probably differ mostly over that, and not over the exchange. The vacancy rebuilds likewise. The whole face can rebuild to a lower form. Its own record lists a doubt.", "r²SCAN+rVV10": 2.94, "HSE06-D3(BJ)": 3.12, "rev-vdW-DF2": 2.88, "RPBE": 1.8, "ωB97M-V": 2.99}, {"member": "Me₂amd", "note": "[Pb with 1 Me₂amd] → [vacancy] + PbF(Me₂amd). With 1 Me₂amd, 1 of the surface's own F has gone to a new site, and that state's energy includes this, on which the methods can differ much. With a first anionic ligand this site rebuilds locally, which in three cases gained only 0.1 to 0.2 eV in r²SCAN+rVV10. The other methods probably differ mostly over that, and not over the exchange. The vacancy rebuilds likewise. The whole face can rebuild to a lower form. Its own record lists a doubt.", "r²SCAN+rVV10": 2.21, "HSE06-D3(BJ)": 2.35, "rev-vdW-DF2": 2.18, "RPBE": 0.77, "ωB97M-V": 2.25}, {"member": "NMe₂", "note": "[Pb with 1 NMe₂] → [vacancy] + PbF(NMe₂). With a first anionic ligand this site rebuilds locally, which in three cases gained only 0.1 to 0.2 eV in r²SCAN+rVV10. The other methods probably differ mostly over that, and not over the exchange. The vacancy rebuilds likewise. The whole face can rebuild to a lower form. Its own record lists a doubt.", "r²SCAN+rVV10": 2.04, "HSE06-D3(BJ)": 2.35, "rev-vdW-DF2": 2.23, "RPBE": 1.4, "ωB97M-V": 2.07}, {"member": "OCH₃", "note": "[Pb with 1 OCH₃] → [vacancy] + PbF(OCH₃). With 1 OCH₃, 1 of the surface's own F has gone to a new site, and that state's energy includes this, on which the methods can differ much. With a first anionic ligand this site rebuilds locally, which in three cases gained only 0.1 to 0.2 eV in r²SCAN+rVV10. The other methods probably differ mostly over that, and not over the exchange. The vacancy rebuilds likewise. The whole face can rebuild to a lower form. Its own record lists a doubt.", "r²SCAN+rVV10": 2.76, "HSE06-D3(BJ)": 2.79, "rev-vdW-DF2": 2.62, "RPBE": 1.52, "ωB97M-V": 2.78}, {"member": "acac", "note": "[Pb with 1 acac] → [vacancy] + PbF(acac). With 1 acac, 1 of the surface's own F has gone to a new site, and that state's energy includes this, on which the methods can differ much. With a first anionic ligand this site rebuilds locally, which in three cases gained only 0.1 to 0.2 eV in r²SCAN+rVV10. The other methods probably differ mostly over that, and not over the exchange. The vacancy rebuilds likewise. The whole face can rebuild to a lower form. Its own record lists a doubt.", "r²SCAN+rVV10": 2.57, "HSE06-D3(BJ)": 2.73, "rev-vdW-DF2": 2.58, "RPBE": 1.19, "ωB97M-V": 2.65}, {"member": "hfac", "note": "[Pb with 1 hfac] → [vacancy] + PbF(hfac). With 1 hfac, 3 of the surface's own F have gone to new sites, and that state's energy includes this, on which the methods can differ much. With a first anionic ligand this site rebuilds locally, which in three cases gained only 0.1 to 0.2 eV in r²SCAN+rVV10. The other methods probably differ mostly over that, and not over the exchange. The vacancy rebuilds likewise. The whole face can rebuild to a lower form. Its own record lists a doubt.", "r²SCAN+rVV10": 2.96, "HSE06-D3(BJ)": 3.02, "rev-vdW-DF2": 2.85, "RPBE": 1.31, "ωB97M-V": 3.04}], "agreement": {"margin": 0.03, "all methods but RPBE": {"on_each_member's_sign": {"agree": 12, "disagree": 0}, "on_each_pair's_order": {"agree": 53, "disagree": 4, "too_close_to_tell": 9}}, "all methods": {"on_each_member's_sign": {"agree": 12, "disagree": 0}, "on_each_pair's_order": {"agree": 44, "disagree": 15, "too_close_to_tell": 7}}, "HSE06-D3(BJ) against r²SCAN+rVV10": {"on_each_member's_sign": {"agree": 12, "disagree": 0}, "on_each_pair's_order": {"agree": 56, "disagree": 2, "too_close_to_tell": 8}, "mean_difference": 0.0875, "mean_absolute_difference_as_percent_of_the_mean_size": 4.9, "mean_absolute_difference_in_changes_between_members_as_percent_of_their_mean_size": 33.8}, "rev-vdW-DF2 against r²SCAN+rVV10": {"on_each_member's_sign": {"agree": 12, "disagree": 0}, "on_each_pair's_order": {"agree": 53, "disagree": 3, "too_close_to_tell": 10}, "mean_difference": -0.085, "mean_absolute_difference_as_percent_of_the_mean_size": 4.6, "mean_absolute_difference_in_changes_between_members_as_percent_of_their_mean_size": 41.4}, "ωB97M-V against r²SCAN+rVV10": {"on_each_member's_sign": {"agree": 12, "disagree": 0}, "on_each_pair's_order": {"agree": 61, "disagree": 0, "too_close_to_tell": 5}, "mean_difference": 0.0217, "mean_absolute_difference_as_percent_of_the_mean_size": 1.9, "mean_absolute_difference_in_changes_between_members_as_percent_of_their_mean_size": 14.6}, "RPBE against r²SCAN+rVV10": {"on_each_member's_sign": {"agree": 12, "disagree": 0}, "on_each_pair's_order": {"agree": 46, "disagree": 13, "too_close_to_tell": 7}, "mean_difference": -1.27, "mean_absolute_difference_as_percent_of_the_mean_size": 49.4, "mean_absolute_difference_in_changes_between_members_as_percent_of_their_mean_size": 107.4}}}, {"quantity": "the energy of the whole removal from this site, in eV", "methods_and_checks": ["A model of a step in thermal atomic layer etching. Materials and reagents are varied systematically, so this pair needn't be a known or workable etch. Each value is the energy of its equation's right side less the left, so a large positive one is a very unfavourable step. What isn't in square brackets is a gas. Each gas is the one written molecule, though some would condense or form dimers, as those of Al and Ga do strongly. Plane-wave PAW DFT, with no zero-point terms. Learned potentials proposed the structures, r²SCAN+rVV10 converged them, and any other method is a single point on those. RPBE has no dispersion term, so can put a state that dispersion binds, as it does a large adsorbed molecule, far too high. This sort missed our check against the temperatures at which chlorosilanes and TiCl₄ begin to etch fluoride powders, which tests only an order. Over 17 cases, the energy of an atom's whole removal from one flat face in r²SCAN+rVV10 put 28 of 38 like pairs (74%) in the measured order, where the mark was 75% and chance gives 50%. Those cases rest on seven slabs, and no other ligand or sort of surface was tested. With two or more ligands on the atom, one search alone can miss a far lower form. "], "members": [{"member": "Br", "note": "[surface] + HBr → [vacancy] + PbFBr + HF. With a first anionic ligand this site rebuilds locally, which in three cases gained only 0.1 to 0.2 eV in r²SCAN+rVV10. The other methods probably differ mostly over that, and not over the exchange. The vacancy rebuilds likewise. The whole face can rebuild to a lower form. Its own record lists a doubt.", "r²SCAN+rVV10": 2.26, "HSE06-D3(BJ)": 2.52, "rev-vdW-DF2": 2.77, "RPBE": 2.39, "ωB97M-V": 2.32}, {"member": "CH₃", "note": "[surface] + CH₄ → [vacancy] + PbF(CH₃) + HF. With a first anionic ligand this site rebuilds locally, which in three cases gained only 0.1 to 0.2 eV in r²SCAN+rVV10. The other methods probably differ mostly over that, and not over the exchange. The vacancy rebuilds likewise. The whole face can rebuild to a lower form. Its own record lists a doubt.", "r²SCAN+rVV10": 4.45, "HSE06-D3(BJ)": 4.65, "rev-vdW-DF2": 4.89, "RPBE": 4.52, "ωB97M-V": 4.39}, {"member": "Cl", "note": "[surface] + HCl → [vacancy] + PbFCl + HF. With a first anionic ligand this site rebuilds locally, which in three cases gained only 0.1 to 0.2 eV in r²SCAN+rVV10. The other methods probably differ mostly over that, and not over the exchange. The vacancy rebuilds likewise. The whole face can rebuild to a lower form. Its own record lists a doubt.", "r²SCAN+rVV10": 2.45, "HSE06-D3(BJ)": 2.73, "rev-vdW-DF2": 2.95, "RPBE": 2.57, "ωB97M-V": 2.5}, {"member": "C₂H₅", "note": "[surface] + C₂H₆ → [vacancy] + PbF(C₂H₅) + HF. With a first anionic ligand this site rebuilds locally, which in three cases gained only 0.1 to 0.2 eV in r²SCAN+rVV10. The other methods probably differ mostly over that, and not over the exchange. The vacancy rebuilds likewise. The whole face can rebuild to a lower form. Its own record lists a doubt.", "r²SCAN+rVV10": 4.49, "HSE06-D3(BJ)": 4.7, "rev-vdW-DF2": 4.93, "RPBE": 4.6, "ωB97M-V": 4.45}, {"member": "H", "note": "[surface] + H₂ → [vacancy] + PbHF + HF. With a first anionic ligand this site rebuilds locally, which in three cases gained only 0.1 to 0.2 eV in r²SCAN+rVV10. The other methods probably differ mostly over that, and not over the exchange. The vacancy rebuilds likewise. The whole face can rebuild to a lower form. Its own record lists a doubt.", "r²SCAN+rVV10": 4.1, "HSE06-D3(BJ)": 4.25, "rev-vdW-DF2": 4.57, "RPBE": 4.12, "ωB97M-V": 4.0}, {"member": "HCOO", "note": "[surface] + HCOOH → [vacancy] + PbF(HCOO) + HF. With a first anionic ligand this site rebuilds locally, which in three cases gained only 0.1 to 0.2 eV in r²SCAN+rVV10. The other methods probably differ mostly over that, and not over the exchange. The vacancy rebuilds likewise. The whole face can rebuild to a lower form. Its own record lists a doubt.", "r²SCAN+rVV10": 2.55, "HSE06-D3(BJ)": 2.94, "rev-vdW-DF2": 3.08, "RPBE": 2.83, "ωB97M-V": 2.63}, {"member": "I", "note": "[surface] + HI → [vacancy] + PbFI + HF. With a first anionic ligand this site rebuilds locally, which in three cases gained only 0.1 to 0.2 eV in r²SCAN+rVV10. The other methods probably differ mostly over that, and not over the exchange. The vacancy rebuilds likewise. The whole face can rebuild to a lower form. Its own record lists a doubt.", "r²SCAN+rVV10": 2.19, "HSE06-D3(BJ)": 2.43, "rev-vdW-DF2": 2.71, "RPBE": 2.32, "ωB97M-V": 2.27}, {"member": "Me₂amd", "note": "[surface] + H(Me₂amd) → [vacancy] + PbF(Me₂amd) + HF. With a first anionic ligand this site rebuilds locally, which in three cases gained only 0.1 to 0.2 eV in r²SCAN+rVV10. The other methods probably differ mostly over that, and not over the exchange. The vacancy rebuilds likewise. The whole face can rebuild to a lower form. Its own record lists a doubt.", "r²SCAN+rVV10": 2.9, "HSE06-D3(BJ)": 3.22, "rev-vdW-DF2": 3.42, "RPBE": 3.23, "ωB97M-V": 2.99}, {"member": "NMe₂", "note": "[surface] + HNMe₂ → [vacancy] + PbF(NMe₂) + HF. With a first anionic ligand this site rebuilds locally, which in three cases gained only 0.1 to 0.2 eV in r²SCAN+rVV10. The other methods probably differ mostly over that, and not over the exchange. The vacancy rebuilds likewise. The whole face can rebuild to a lower form. Its own record lists a doubt.", "r²SCAN+rVV10": 3.53, "HSE06-D3(BJ)": 3.86, "rev-vdW-DF2": 3.96, "RPBE": 3.74, "ωB97M-V": 3.64}, {"member": "OCH₃", "note": "[surface] + CH₃OH → [vacancy] + PbF(OCH₃) + HF. With a first anionic ligand this site rebuilds locally, which in three cases gained only 0.1 to 0.2 eV in r²SCAN+rVV10. The other methods probably differ mostly over that, and not over the exchange. The vacancy rebuilds likewise. The whole face can rebuild to a lower form. Its own record lists a doubt.", "r²SCAN+rVV10": 3.28, "HSE06-D3(BJ)": 3.63, "rev-vdW-DF2": 3.71, "RPBE": 3.42, "ωB97M-V": 3.35}, {"member": "acac", "note": "[surface] + Hacac → [vacancy] + PbF(acac) + HF. With a first anionic ligand this site rebuilds locally, which in three cases gained only 0.1 to 0.2 eV in r²SCAN+rVV10. The other methods probably differ mostly over that, and not over the exchange. The vacancy rebuilds likewise. The whole face can rebuild to a lower form. Its own record lists a doubt.", "r²SCAN+rVV10": 2.45, "HSE06-D3(BJ)": 2.82, "rev-vdW-DF2": 3.03, "RPBE": 2.82, "ωB97M-V": 2.47}, {"member": "hfac", "note": "[surface] + Hhfac → [vacancy] + PbF(hfac) + HF. With a first anionic ligand this site rebuilds locally, which in three cases gained only 0.1 to 0.2 eV in r²SCAN+rVV10. The other methods probably differ mostly over that, and not over the exchange. The vacancy rebuilds likewise. The whole face can rebuild to a lower form. Its own record lists a doubt.", "r²SCAN+rVV10": 2.32, "HSE06-D3(BJ)": 2.7, "rev-vdW-DF2": 2.9, "RPBE": 2.69, "ωB97M-V": 2.37}], "agreement": {"margin": 0.03, "all methods but RPBE": {"on_each_member's_sign": {"agree": 12, "disagree": 0}, "on_each_pair's_order": {"agree": 64, "disagree": 0, "too_close_to_tell": 2}}, "all methods": {"on_each_member's_sign": {"agree": 12, "disagree": 0}, "on_each_pair's_order": {"agree": 63, "disagree": 1, "too_close_to_tell": 2}}, "HSE06-D3(BJ) against r²SCAN+rVV10": {"on_each_member's_sign": {"agree": 12, "disagree": 0}, "on_each_pair's_order": {"agree": 64, "disagree": 0, "too_close_to_tell": 2}, "mean_difference": 0.29, "mean_absolute_difference_as_percent_of_the_mean_size": 9.4, "mean_absolute_difference_in_changes_between_members_as_percent_of_their_mean_size": 9.4}, "rev-vdW-DF2 against r²SCAN+rVV10": {"on_each_member's_sign": {"agree": 12, "disagree": 0}, "on_each_pair's_order": {"agree": 65, "disagree": 0, "too_close_to_tell": 1}, "mean_difference": 0.496, "mean_absolute_difference_as_percent_of_the_mean_size": 16.1, "mean_absolute_difference_in_changes_between_members_as_percent_of_their_mean_size": 6.4}, "ωB97M-V against r²SCAN+rVV10": {"on_each_member's_sign": {"agree": 12, "disagree": 0}, "on_each_pair's_order": {"agree": 65, "disagree": 0, "too_close_to_tell": 1}, "mean_difference": 0.0342, "mean_absolute_difference_as_percent_of_the_mean_size": 2.2, "mean_absolute_difference_in_changes_between_members_as_percent_of_their_mean_size": 7.4}, "RPBE against r²SCAN+rVV10": {"on_each_member's_sign": {"agree": 12, "disagree": 0}, "on_each_pair's_order": {"agree": 63, "disagree": 1, "too_close_to_tell": 2}, "mean_difference": 0.19, "mean_absolute_difference_as_percent_of_the_mean_size": 6.2, "mean_absolute_difference_in_changes_between_members_as_percent_of_their_mean_size": 13.9}}}, {"quantity": "the energy of the whole removal from the bulk crystal, in eV", "methods_and_checks": ["A model of a step in thermal atomic layer etching. Materials and reagents are varied systematically, so this pair needn't be a known or workable etch. Each value is the energy of its equation's right side less the left, so a large positive one is a very unfavourable step. What isn't in square brackets is a gas. Each gas is the one written molecule, though some would condense or form dimers, as those of Al and Ga do strongly. Plane-wave PAW DFT, with no zero-point terms. Learned potentials proposed the structures, r²SCAN+rVV10 converged them, and any other method is a single point on those. RPBE has no dispersion term, so can put a state that dispersion binds, as it does a large adsorbed molecule, far too high. This sort missed our check against the temperatures at which chlorosilanes and TiCl₄ begin to etch fluoride powders, which tests only an order. Over 17 cases, the energy of an atom's whole removal from one flat face in r²SCAN+rVV10 put 28 of 38 like pairs (74%) in the measured order, where the mark was 75% and chance gives 50%. Those cases rest on seven slabs, and no other ligand or sort of surface was tested. With two or more ligands on the atom, one search alone can miss a far lower form. "], "members": [{"member": "Br", "note": "[Pb's share of the crystal] + HBr → PbFBr + HF. Its own record lists a doubt.", "r²SCAN+rVV10": 2.0, "HSE06-D3(BJ)": 1.78, "rev-vdW-DF2": 1.74, "RPBE": 0.86, "ωB97M-V": 1.95}, {"member": "CH₃", "note": "[Pb's share of the crystal] + CH₄ → PbF(CH₃) + HF. Its own record lists a doubt.", "r²SCAN+rVV10": 4.18, "HSE06-D3(BJ)": 3.91, "rev-vdW-DF2": 3.86, "RPBE": 2.99, "ωB97M-V": 4.02}, {"member": "Cl", "note": "[Pb's share of the crystal] + HCl → PbFCl + HF. Its own record lists a doubt.", "r²SCAN+rVV10": 2.19, "HSE06-D3(BJ)": 1.99, "rev-vdW-DF2": 1.92, "RPBE": 1.04, "ωB97M-V": 2.12}, {"member": "C₂H₅", "note": "[Pb's share of the crystal] + C₂H₆ → PbF(C₂H₅) + HF. Its own record lists a doubt.", "r²SCAN+rVV10": 4.22, "HSE06-D3(BJ)": 3.96, "rev-vdW-DF2": 3.9, "RPBE": 3.07, "ωB97M-V": 4.08}, {"member": "H", "note": "[Pb's share of the crystal] + H₂ → PbHF + HF. Its own record lists a doubt.", "r²SCAN+rVV10": 3.83, "HSE06-D3(BJ)": 3.51, "rev-vdW-DF2": 3.54, "RPBE": 2.59, "ωB97M-V": 3.63}, {"member": "HCOO", "note": "[Pb's share of the crystal] + HCOOH → PbF(HCOO) + HF. Its own record lists a doubt.", "r²SCAN+rVV10": 2.28, "HSE06-D3(BJ)": 2.2, "rev-vdW-DF2": 2.06, "RPBE": 1.29, "ωB97M-V": 2.26}, {"member": "I", "note": "[Pb's share of the crystal] + HI → PbFI + HF. Its own record lists a doubt.", "r²SCAN+rVV10": 1.92, "HSE06-D3(BJ)": 1.68, "rev-vdW-DF2": 1.68, "RPBE": 0.79, "ωB97M-V": 1.9}, {"member": "Me₂amd", "note": "[Pb's share of the crystal] + H(Me₂amd) → PbF(Me₂amd) + HF. Its own record lists a doubt.", "r²SCAN+rVV10": 2.64, "HSE06-D3(BJ)": 2.48, "rev-vdW-DF2": 2.39, "RPBE": 1.7, "ωB97M-V": 2.62}, {"member": "NMe₂", "note": "[Pb's share of the crystal] + HNMe₂ → PbF(NMe₂) + HF. Its own record lists a doubt.", "r²SCAN+rVV10": 3.27, "HSE06-D3(BJ)": 3.12, "rev-vdW-DF2": 2.93, "RPBE": 2.21, "ωB97M-V": 3.27}, {"member": "OCH₃", "note": "[Pb's share of the crystal] + CH₃OH → PbF(OCH₃) + HF. Its own record lists a doubt.", "r²SCAN+rVV10": 3.01, "HSE06-D3(BJ)": 2.89, "rev-vdW-DF2": 2.68, "RPBE": 1.89, "ωB97M-V": 2.98}, {"member": "acac", "note": "[Pb's share of the crystal] + Hacac → PbF(acac) + HF. Its own record lists a doubt.", "r²SCAN+rVV10": 2.19, "HSE06-D3(BJ)": 2.08, "rev-vdW-DF2": 2.0, "RPBE": 1.28, "ωB97M-V": 2.1}, {"member": "hfac", "note": "[Pb's share of the crystal] + Hhfac → PbF(hfac) + HF. Its own record lists a doubt.", "r²SCAN+rVV10": 2.06, "HSE06-D3(BJ)": 1.96, "rev-vdW-DF2": 1.88, "RPBE": 1.16, "ωB97M-V": 2.0}], "agreement": {"margin": 0.03, "all methods but RPBE": {"on_each_member's_sign": {"agree": 12, "disagree": 0}, "on_each_pair's_order": {"agree": 64, "disagree": 0, "too_close_to_tell": 2}}, "all methods": {"on_each_member's_sign": {"agree": 12, "disagree": 0}, "on_each_pair's_order": {"agree": 63, "disagree": 1, "too_close_to_tell": 2}}, "HSE06-D3(BJ) against r²SCAN+rVV10": {"on_each_member's_sign": {"agree": 12, "disagree": 0}, "on_each_pair's_order": {"agree": 64, "disagree": 0, "too_close_to_tell": 2}, "mean_difference": -0.186, "mean_absolute_difference_as_percent_of_the_mean_size": 6.6, "mean_absolute_difference_in_changes_between_members_as_percent_of_their_mean_size": 9.3}, "rev-vdW-DF2 against r²SCAN+rVV10": {"on_each_member's_sign": {"agree": 12, "disagree": 0}, "on_each_pair's_order": {"agree": 65, "disagree": 0, "too_close_to_tell": 1}, "mean_difference": -0.267, "mean_absolute_difference_as_percent_of_the_mean_size": 9.5, "mean_absolute_difference_in_changes_between_members_as_percent_of_their_mean_size": 6.5}, "ωB97M-V against r²SCAN+rVV10": {"on_each_member's_sign": {"agree": 12, "disagree": 0}, "on_each_pair's_order": {"agree": 65, "disagree": 0, "too_close_to_tell": 1}, "mean_difference": -0.0717, "mean_absolute_difference_as_percent_of_the_mean_size": 2.5, "mean_absolute_difference_in_changes_between_members_as_percent_of_their_mean_size": 7.3}, "RPBE against r²SCAN+rVV10": {"on_each_member's_sign": {"agree": 12, "disagree": 0}, "on_each_pair's_order": {"agree": 63, "disagree": 1, "too_close_to_tell": 2}, "mean_difference": -1.08, "mean_absolute_difference_as_percent_of_the_mean_size": 38.2, "mean_absolute_difference_in_changes_between_members_as_percent_of_their_mean_size": 13.4}}}]}